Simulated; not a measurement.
{"formula": "Ca2In8Al", "space_group": "P4/mmm", "property": "orbital make-up of the electronic states", "method": {"name": "r²SCAN, with Löwdin's projections of the states", "program": "our DFT code", "known_error": "In our tests on 61 crystals, our DFT code and VASP agreed within 0.05 eV on a centre and 1 point on a share nine times in ten, but another choice of orbitals often changes a share by 10 to 60% of itself, and typically moves a centre by 0.1 eV, or by 0.3 for an early metal's d and 0.7 for a metal's p."}, "notes": ["Our DFT code projects the states on free atoms' orbitals, made orthogonal by Löwdin's method, and our own script averages over energy, so counts and shares are approximate.", "A shell's centre is the mean energy of the middle 80% of its filled states, over all its element's atoms, and its marks are the means around their 10% and 90% points. Its count includes its share of the bonds, so a formally empty shell has one too.", "Energies are from the Fermi level, and states are counted down to −17 eV. A shell may have gaps between its marks, so its centre is a mean and needn't be a level. Weight in a distant band can pull a mark far out, and the centre too.", "Densities of states are of both spins, and are converged to about 5%, except beside narrow peaks and in dips. Those at the Fermi level are averaged over about 0.1 eV, so beside a steep edge they take in its tail.", "The rest of the states lies in shells that aren't named, such as most elements' outer s, or in no orbital, as between the atoms. Most metals' empty p shells aren't projected on, so their neighbours' counts and shares take in part of that weight.", "The empty d shell of Ca is projected on for the shares, and not for the counts.", "The d shell of Ca is wide enough to take in part of the neighbours' states, so its weight at the Fermi level can be too high.", "These states are calculated without spin–orbit coupling, which would split In 5p."], "structure": {"cell": {"a": 4.815, "c": 12.203}, "sites": [["Ca", "2g", 0, 0, 0.3118], ["In", "2e", 0, 0.5, 0.5], ["In", "2h", 0.5, 0.5, 0.3091], ["In", "4i", 0, 0.5, 0.13], ["Al", "1a", 0, 0, 0]], "relaxed_in": "r²SCAN", "starting_structure": "a calculated one from the Alexandria database"}, "values": {"filled_shells": {"In 5s": {"electrons_per_atom": 1.3, "centre_eV": -5.02, "lower_mark_eV": -8.2, "upper_mark_eV": -1.2}, "In 5p": {"electrons_per_atom": 2.0, "centre_eV": -2.92, "lower_mark_eV": -7.1, "upper_mark_eV": -0.5}, "Al 3p": {"electrons_per_atom": 2.1, "centre_eV": -4.16, "lower_mark_eV": -7.7, "upper_mark_eV": -1.1}}, "states_at_the_fermi_level_per_eV_per_atom": 0.39, "mean_states_per_eV_per_atom_in_ranges_from_the_fermi_level": {"−1.5 to 0 eV": 0.44, "−0.3 to 0 eV": 0.46, "0 to 0.3 eV": 0.4, "0 to 1.5 eV": 0.43}, "shares_at_the_fermi_level_percent": {"In 5p": 57, "In 5s": 19, "Ca 3d": 15, "Al 3p": 4, "the rest": 5}, "states_at_the_fermi_level_per_eV_per_atom_of_its_element": {"Ca 3d": 0.33, "In 5s": 0.1, "In 5p": 0.3, "Al 3p": 0.17}}, "ground_state": {"method": "r²SCAN", "program": "our DFT code", "energy_above_hull_meV_per_atom": 57, "magnetic_order": "none"}, "notes_on_the_results": {"notes": ["Within 1.5 eV of the Fermi level the density of states, per eV and atom and averaged over about 0.1 eV, is highest (0.50) at +0.90 eV."]}, "run_times": {"this_property": ["Our DFT code, r²SCAN single point with density of states, 2 runs (11 atoms, 192 k-points, 1,176-point k-mesh for the density of states): 21 to 22 s each on 16 vCPUs (AMD EPYC).", "Of these, the runs added for the analysis of the shells (methods run: r²SCAN) used 5.9 vCPU-minutes.", "Of these, the runs added for the analysis of the Fermi level (methods run: r²SCAN) used 5.6 vCPU-minutes.", "A calculation may also rest on runs that weren't added for it."]}}